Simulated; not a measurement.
{"formula": "Ti5AgZn4", "space_group": "P4/mmm", "property": "electric field gradients and quadrupole couplings", "method": {"name": "r²SCAN", "program": "dft", "known_error": "In our tests on 74 crystals, none a known magnet or with a U, 83 quadrupole couplings lay typically 10% from the measured ones, but small ones can be far off, and in four salts with nearly degenerate d orbitals Fe's Mössbauer splittings were mostly 1.6 to 3 times too large."}, "notes": ["The gradients are for atoms at rest. Vzz is the tensor's principal value of largest size. A coupling is the size of eQVzz/h, for the isotope's tabulated quadrupole moment Q (Stone, IAEA, INDC(NDS)-0833, 2021). A site's number counts its element's sites in the structure's order.", "The gradients are those of the magnetic state, whose order, uneven filling of the orbitals or slight distortion can give a site a gradient or an asymmetry that the structure's symmetry forbids. Where it makes a site's atoms differ, the largest is given. An NQR line leaves out the hyperfine field of that order, which would split it.", "The remaining notes are on the crystal's structure and ground state.", "r²SCAN can give a metal moments that are too large, or that the real one lacks, and can choose the wrong order."], "caution": "Some of these results are doubtful; see the notes after them.", "structure": {"cell": {"a": 2.835, "c": 19.549}, "sites": [["Ti", "1a", 0, 0, 0], ["Ti", "2g", 0, 0, 0.1957], ["Ti", "2g", 0, 0, 0.3914], ["Ag", "1d", 0.5, 0.5, 0.5], ["Zn", "2h", 0.5, 0.5, 0.098], ["Zn", "2h", 0.5, 0.5, 0.2944]], "relaxed_in": "r²SCAN", "starting_structure": "a calculated one from the Alexandria database"}, "values": {"sites": {"Ti1": {"Vzz_1e21_V_per_m2": 1.99, "asymmetry": 0.0, "isotope": "49Ti", "quadrupole_coupling_size_MHz": 11.9, "highest_NQR_line_MHz": 2.55}, "Ti2": {"Vzz_1e21_V_per_m2": 1.92, "asymmetry": 0.0, "isotope": "49Ti", "quadrupole_coupling_size_MHz": 11.5, "highest_NQR_line_MHz": 2.46}, "Ti3": {"Vzz_1e21_V_per_m2": 2.19, "asymmetry": 0.0, "isotope": "49Ti", "quadrupole_coupling_size_MHz": 13.1, "highest_NQR_line_MHz": 2.8}, "Ag": {"Vzz_1e21_V_per_m2": -6.1, "asymmetry": 0.0}, "Zn1": {"Vzz_1e21_V_per_m2": -4.01, "asymmetry": 0.0, "Vzz_axis": "along c", "isotope": "67Zn", "quadrupole_coupling_size_MHz": 11.8, "highest_NQR_line_MHz": 3.55}, "Zn2": {"Vzz_1e21_V_per_m2": -4.35, "asymmetry": 0.0, "Vzz_axis": "along c", "isotope": "67Zn", "quadrupole_coupling_size_MHz": 12.8, "highest_NQR_line_MHz": 3.85}}}, "ground_state": {"method": "r²SCAN", "program": "dft", "energy_above_hull_meV_per_atom": 23, "magnetic_order": "antiferromagnetic", "kind_of_order_is_decided_in_this_method": false}, "notes_on_the_results": {"notes": ["At Ti1, Ti2, Ti3 and Ag, a coarser mesh of k-points may change the gradient by up to a quarter, or by 0.04 × 10²¹ V/m² where it is small.", "The remaining notes are on the crystal's structure and ground state.", "The crystal's relaxation moved far from the starting structure.", "The magnetic order is undecided, since the lowest states are too close to rank with confidence."]}, "run_times": {"this_property": ["r²SCAN single point with electric field gradients, 2 runs (20 atoms, spin-polarised): 35 s (288 k-points) and 53 s (578 k-points) on 16 vCPUs (AMD EPYC)."]}}